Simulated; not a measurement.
{"film": "amorphous In–Ga–Zn oxide (In:Ga:Zn = 2:1:2)", "defect": "two H in an oxygen vacancy", "series": "Pairs of H in oxygen vacancies in amorphous In–Ga–Zn oxide (In:Ga:Zn = 2:1:2), from site to site", "method": "Plane-wave PAW DFT in our DFT code, at the one k-point (¼, ¼, ¼) and at the film's own fixed lattice. r²SCAN found the structures, with the middle of a smooth cutoff at 330 eV in the searches and then at 540 eV. HSE06, DD-PBE0 and HISS are single points at those structures, at 510 eV. DD-PBE0 has 1/ε∞ = 0.265 of exact exchange, by the film's calculated ε∞, and HISS is a double range-separated hybrid. An even number of electrons was relaxed without spin, and then tested for a lower magnetic state in r²SCAN, but in the hybrids only at saddles with a narrow gap. \"HSE06, relaxed\" is no single point, but has each structure converged again in HSE06. At each charge DFT relaxed starting structures about the site, and for a full shell that stayed there a learned potential proposed more. The lowest form at the site was taken, which needn't be the lowest in the cell. Where hops were searched, it then settled, step by step, into any lower minimum that it reaches with its electrons kept, either over less than 0.2 eV or, if that minimum is no hop away, by a way no higher than its lowest hop. Values are for the settled form unless they say otherwise. At charge 0 only forms with both H on metals were searched, and others may lie lower. At +2, which was searched less widely, the pair is H₂, or one H on metal with a hydroxyl near it. A formation energy has the Fermi level at the conduction edge, counts O from ½O₂ and H from ½H₂ at rest, and has Kumagai and Oba's correction for a charge's images. A level (q/q′) is the Fermi level at which those charges tie. Levels are counted from the same method's conduction edge in the perfect cell, with its atoms at rest, so a negative one is in the gap and a positive one in the band. That edge is at Γ, from a 2×2×2 mesh. Electrons that spread over more than a quarter of the atoms are the band's, and give no value. Atoms' shares and charges, lengths and harmonic wavenumbers are r²SCAN's. A free energy adds the ideal gas and three modes for each atom that comes or goes, and no other change in the film's vibrations or edges. To see whether the glass itself had relaxed, each full shell's form was undone, with any missing O put back in the best of up to 25 holes. A form one hop away wasn't, and may include such a gain. It's the end of one of the lowest few hops, and others may end lower. In, Ga and Zn count as bonded to O within 2.65, 2.35 and 2.5 Å, and to H within 2.45, 2.2 and 2.25. A bond to O is broken or made if it passes that by 0.15 Å on both sides. Coordinates are in Å from the O, the vacant site, the H or the middle of two H.", "film's_making": "The film is modelled by 7 cubic, periodic and stoichiometric cells of 161 atoms, with no surface and no hydrogen of their own. A learned potential cooled each from a melt, at 10 K/ps from 1,900 to 700 K, at no pressure. 1 more of this film's cells was dropped for beginning to crystallise. r²SCAN relaxed the cells to zero pressure, though a cube keeps a shear stress of about 1 GPa, and aged them: it put a vacancy (neutral, and +2) or a proton at each O, or a hydride beside each metal atom, relaxed, undid that and relaxed again, and kept any form that was over 0.04 eV lower with no O–O or metal–metal bond. A wider search can still find lower ones. A sputtered or ALD film isn't made so, and its structure may differ.", "known_errors": "At 34 sites r²SCAN's search was repeated with twice the effort and another seed. Of their 60 forms, 49 kept their energy within 0.05 eV. Seven came out lower, by up to 0.4 eV (about 30% of r²SCAN's gap), and four higher, by up to 0.75. Forms in five compositions were relaxed again in cells eight times as large, in r²SCAN at the lower cutoff and with no new search. Some bare vacancies then gave their electrons to the band, and fell by 0.4 to 1.5 eV (30% of r²SCAN's gap or more), so the small cell can hold forms that a film wouldn't. They were all three neutral ones whose filled level lay within 0.3 eV of the conduction edge, three of 13 from there to 0.7, and seven of nine at +1 within 0.6, but none of 13 deeper forms. With electrons kept at the defect, 39 levels moved by 0.05 eV (root mean square; 4% of that gap), and 81 formation energies by 0.06, but 20 others, in which more than five atoms move over 0.5 Å, by 0.18 (15%). At the same structures, 16 r²SCAN levels differed in VASP by 0.04 eV, and 40 formation energies by 0.07 (root mean squares; 3 and 5% of the gap). From each method's conduction edge, 29 levels lay on average 0.57 eV higher in r²SCAN than in the RPA with G₀W₀'s edge, and 0.40 higher in HSE06 (19 and 14% of G₀W₀'s gap). DD-PBE0's and HISS's differed from the RPA's by 2 and 5% of it (root mean squares), though their gaps are 17% wider.", "lab_check": "We found no measured thermodynamic level or formation energy of this defect in an amorphous film, so those and their trends with composition are unchecked. HSE06's gap of amorphous InGaZnO₄ is 21% under measured ones, and DD-PBE0's and HISS's are 8 to 9% over.", "cell": {"atoms": "In28 Ga14 Zn28 O91", "side_Å": 12.74, "film's_density_g/cm³": 6.03}, "site": "cell 1, site 81 (InGaZn2), an O that was chosen at random, apart from its cell's others", "that_O_in_the_perfect_film": {"its_metals_(and_how_many_O_each_has)": "Ga at 1.94 Å (5 O), Zn at 1.98 Å (4 O), Zn at 1.99 Å (4 O), In at 2.22 Å (5 O)", "Bader_charge_e": -1.32, "electron's_potential_energy_over_the_mean_at_O_eV": -0.21}, "cell's_gap_eV": {"r²SCAN": 1.28, "HSE06": 2.4, "DD-PBE0": 3.24, "HISS": 3.3, "HSE06, relaxed": 2.45}, "calculated_static_permittivity_in_the_correction": 13.2, "charges": [{"charge": "+2", "starting_structures": "31, of which 2 went to another place or bonding", "hydrogen_is": "one H on metal and a hydroxyl", "hydrogen": [{"nearest_O_Å": 2.71, "its_metals": "Zn at 1.71 Å (3 O), Zn at 1.73 Å (3 O)", "other_H_Å": 3.312, "Bader_charge_e": -0.46}, {"nearest_O_Å": 0.985, "next_O_Å": 1.82, "between_those_O_Å": 2.78, "nearest_O's_metals": "Zn at 2.11 Å (4 O), In at 2.28 Å (5 O), In at 2.46 Å (5 O)", "other_H_Å": 3.312, "Bader_charge_e": 0.6}], "from_the_chosen_site_Å": 1.44, "film's_change": {"furthest_move": "In by 0.69 Å", "move_over_0.5_Å": "1 In and 1 O", "bonds_broken": "1 In–O", "bonds_made": "2 In–O"}, "H's_wavenumbers_cm⁻¹": [3347, 1339, 1086, 1027, 901, 670], "formation_energy_eV": {"r²SCAN": 2.35, "HSE06": 2.59, "DD-PBE0": 3.32, "HISS": 3.57, "HSE06, relaxed": 2.64}, "of_which_the_images'_correction_in_r²SCAN_eV": 0.41, "to_add_for_a_free_energy_eV": {"for its H, against 0.05 bar of H₂": {"100 °C": 0.75}, "note": "Those two gases can't be in equilibrium together. In H₂, water sets a far lower potential for O, which wasn't calculated."}}, {"charge": "+1", "starting_structures": "2, of which 2 gave electrons to the conduction band", "no_form": "r²SCAN found none here, and the hybrids weren't tried."}, {"charge": "0", "starting_structures": "39, of which 15 went to another place or bonding", "hydrogen_is": "two H on metals", "hydrogen": [{"nearest_O_Å": 2.854, "its_metals": "Zn at 1.63 Å (3 O), Zn at 1.72 Å (3 O)", "other_H_Å": 2.665, "Bader_charge_e": -0.44}, {"nearest_O_Å": 2.368, "its_metals": "In at 1.73 Å (4 O)", "other_H_Å": 2.665, "Bader_charge_e": -0.34}], "from_the_chosen_site_Å": 1.08, "film's_change": {"furthest_move": "O by 1.22 Å", "move_over_0.5_Å": "7 O, 2 Zn, 1 In and 2 Ga", "bonds_broken": "3 In–O, 2 Ga–O and 5 Zn–O", "bonds_made": "5 In–O, 1 Ga–O and 4 Zn–O"}, "atoms_within_3.5_Å_xyz": "H 0.60 1.14 -0.34; H -0.60 -1.14 0.34; Zn 0.91 -0.25 -1.30; O 1.60 -1.73 -0.30; Ga -1.95 1.18 0.93; O -0.66 -0.42 -2.39; O -0.82 0.80 2.39; O -2.25 1.58 -0.81; In -2.03 -2.05 -0.01; Zn 1.07 2.57 -0.96; In 1.29 0.47 2.71; O 2.78 0.23 1.26; Zn -1.29 1.41 -2.50; O -3.06 -0.35 1.10", "H's_wavenumbers_cm⁻¹": [1736, 1581, 1060, 710, 610, 414], "formation_energy_eV": {"r²SCAN": 3.94, "HSE06": 3.88, "DD-PBE0": 3.89, "HISS": 4.13, "HSE06, relaxed": 3.87}, "to_add_for_a_free_energy_eV": {"note": "Those two gases can't be in equilibrium together. In H₂, water sets a far lower potential for O, which wasn't calculated."}}], "level_(+2/0)_from_the_conduction_edge_eV": {"r²SCAN": 0.8, "HSE06": 0.65, "DD-PBE0": 0.28, "HISS": 0.28, "HSE06, relaxed": 0.61}, "stable_charge_at_the_conduction_edge,_before_any_hop": {"r²SCAN": "+2", "HSE06": "+2", "DD-PBE0": "+2", "HISS": "+2", "HSE06, relaxed": "+2"}, "those_methods_agree_on_it": true, "formation_energy_of_this_site's_vacancy_with_no_H,_before_any_settling_elsewhere,_by_charge_eV": {"+2": {"r²SCAN": 4.04, "HSE06": 4.35, "DD-PBE0": 5.12, "HISS": 5.54}, "0": {"r²SCAN": 4.33, "HSE06": 4.21, "DD-PBE0": 4.27, "HISS": 4.82, "HSE06, relaxed": 4.19}}, "energy_of_filling_it_from_H₂,_for_each_H,_with_electrons_at_the_conduction_edge_eV": {"from charge 0 to 0": {"r²SCAN": -0.19, "HSE06": -0.17, "DD-PBE0": -0.19, "HISS": -0.34, "HSE06, relaxed": -0.16}, "from charge +2 to 0": {"r²SCAN": -0.05, "HSE06": -0.24, "DD-PBE0": -0.61, "HISS": -0.7}}, "notes": ["At charge 0, the film doesn't go back once the defect is undone, but in r²SCAN stays 0.23 eV over where it began."], "note_on_the_runs": "A run of rough relaxations has up to four, with the time of all and the steps of the longest.", "run_times": ["rough r²SCAN relaxations of a search, in our DFT code, 35 runs (161 to 162 atoms): 45 to 739 s each on 8 vCPUs (AMD EPYC, Intel Xeon).", "relaxations with a learned potential, and not DFT, 2 runs (162 atoms): 6 to 9 s each on one shared H100.", "r²SCAN relaxation and single point, in our DFT code, 3 runs (161 to 162 atoms): 161 to 233 s each on 8 vCPUs (AMD EPYC, Intel Xeon).", "single points in HSE06, DD-PBE0, HISS, with the search for lower states, in our DFT code, 3 runs (161 to 162 atoms): 39 to 44 s each on one H200.", "HSE06 relaxation and single point, in our DFT code, 3 runs (161 to 162 atoms): 20 to 26 s each on one H200.", "r²SCAN force constants by finite differences, in our DFT code, 3 runs (161 to 162 atoms): 152 to 392 s each on 8 vCPUs (AMD EPYC).", "the molecule O₂ in each method, in our DFT code (2 atoms): 48 s on one H200.", "the molecule H₂ in each method, in our DFT code (2 atoms): 104 s on one H200.", "rough r²SCAN relaxations of a search, in our DFT code (161 atoms): 8 s on one H200.", "r²SCAN relaxation and single point, in our DFT code (161 atoms): 17 s on one H200.", "single points in r²SCAN, HSE06, DD-PBE0, HISS, with the search for lower states, in our DFT code (161 atoms): 134 s on one H200.", "single points in HSE06, with the search for lower states, in our DFT code (161 atoms): 34 s on one H200."]}